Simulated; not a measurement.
{"formula": "LiPuSbS4", "space_group": "Imma", "property": "band gap", "method": {"name": "HSE06, without phonons or spin–orbit coupling", "program": "dft", "known_error": "We have no test on such magnets, and in our tests on four magnetic dioxides of actinides HSE06 missed the measured gap by 0.3 eV on average."}, "notes": ["Whether the gap is direct is judged in the zone of the magnetic cell, which is twice as large as the crystal's primitive cell and folds its bands.", "HSE06 with spin–orbit coupling isn't set up here for magnets.", "Spin–orbit coupling, which is left out, splits a partly filled f shell, and may change this gap markedly.", "The remaining notes are on the crystal's structure and ground state.", "A partly filled 5f shell has several states in r²SCAN, and a calculation can end in one that is up to 0.1 eV per atom above the lowest, with another gap and another ranking of the magnetic orders.", "r²SCAN puts the filled 5f levels of plutonium too high and the empty ones too low, so the real gap may be much wider than r²SCAN's.", "The ground state's two gaps alone don't show whether spin–orbit coupling has inverted the bands.", "r²SCAN+rVV10 can choose the wrong magnetic order, or give one to a crystal that really has none."], "caution": "The crystal's structure or ground state is in some doubt; see the notes after the results.", "structure": {"cell": {"a": 7.726, "b": 8, "c": 11.15}, "sites": [["Li", "4e", 0, 0.25, 0.6263], ["Pu", "4a", 0, 0, 0], ["Sb", "4c", 0.25, 0.25, 0.25], ["S", "8h", 0, 0.0077, 0.2395], ["S", "8i", 0.2355, 0.25, 0.0049]], "relaxed_in": "r²SCAN+rVV10", "starting_structure": "a calculated one from the Alexandria database"}, "values": {"band_gap_eV": 0.84, "gap_type": "indirect", "least_direct_gap_eV": 0.87, "band_gap_with_spin_orbit_eV": null}, "ground_state": {"method": "r²SCAN+rVV10", "program": "dft", "energy_above_hull_meV_per_atom": 66, "band_gap_eV": 0.21, "band_gap_with_spin_orbit_eV": 0.28, "magnetic_order": "antiferromagnetic"}, "notes_on_the_results": {"notes": ["The remaining notes are on the crystal's structure and ground state.", "The ground state's moments on plutonium are the spins alone, without the orbital moments that spin–orbit coupling brings. The real moments on plutonium, and their order, may be quite different, or they may vanish."]}, "run_times": {"this_property": ["HSE06 single point with band energies, 3 runs (28 atoms, 15 k-points, bands at 5 k-points, spin-polarised): 12 to 19 min each on 32 vCPUs, summing to 50 min.", "PBEsol+U single point, 2 runs (28 atoms, 4 k-points, spin-polarised): 34 to 53 s each on 4 vCPUs.", "PBEsol+U search for the lowest filling of the orbitals (28 atoms, 4 k-points, spin-polarised, light settings): 78 s on 4 vCPUs (AMD EPYC).", "Together these used 27 vCPU-hours."]}}